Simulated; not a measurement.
{"formula": "W2CoPt8", "space_group": "C2/m", "property": "electric field gradients and quadrupole couplings", "method": {"name": "r²SCAN", "program": "dft", "known_error": "These runs use the DFT code's usual PAW data, as the ground state did."}, "notes": ["The gradients are for atoms at rest. Vzz is the tensor's principal value of largest size. A coupling is the size of eQVzz/h, for the isotope's tabulated quadrupole moment Q (Stone, IAEA, INDC(NDS)-0833, 2021). A site's number counts its element's sites in the structure's order.", "Spin–orbit coupling is left out, which can move the gradients at and beside W and Pt. In our tests it moved some heavy elements' by next to nothing, and Bi's in Bi₂Se₃ by over half.", "The gradients are those of the magnetic state, whose order, uneven filling of the orbitals or slight distortion can give a site a gradient or an asymmetry that the structure's symmetry forbids. Where it makes a site's atoms differ, the largest is given. An NQR line leaves out the hyperfine field of that order, which would split it.", "The remaining notes are on the crystal's structure and ground state.", "r²SCAN puts the magnetic metals Cr, Fe and Co too low in energy beside many of their compounds, so one that has been made can seem unstable, most of all where that element is among its competing phases.", "r²SCAN can give a metal moments that are too large, or that the real one lacks, and can choose the wrong order."], "caution": "Some of these results are doubtful; see the notes after them.", "values": {"sites": {"W": {"Vzz_1e21_V_per_m2": 4.7, "asymmetry": 0.07}, "Co": {"Vzz_1e21_V_per_m2": 5.38, "asymmetry": 0.42, "isotope": "59Co", "quadrupole_coupling_size_MHz": 54.7, "highest_NQR_line_MHz": 11.5}, "Pt1": {"Vzz_1e21_V_per_m2": 4.1, "asymmetry": 0.43, "Vzz_axis": "at 78° to its shortest bond (to Pt)"}, "Pt2": {"Vzz_1e21_V_per_m2": 4.12, "asymmetry": 0.01, "Vzz_axis": "along its bonds to Pt and W"}, "Pt3": {"Vzz_1e21_V_per_m2": -7.68, "asymmetry": 0.9, "Vzz_axis": "at 46° to its shortest bond (to Pt)"}, "Pt4": {"Vzz_1e21_V_per_m2": 4.92, "asymmetry": 0.05, "Vzz_axis": "at 36° to its shortest bond (to W)"}}}, "structure": {"cell": {"a": 14.131, "b": 3.893, "c": 6.233, "beta": 105.18}, "sites": [["W", "4i", 0.2735, 0, 0.359], ["Co", "2a", 0, 0, 0], ["Pt", "4i", 0.0956, 0, 0.454], ["Pt", "4i", 0.1814, 0, 0.9163], ["Pt", "4i", 0.3602, 0, 0.8074], ["Pt", "4i", 0.4529, 0, 0.2673]], "relaxed_in": "r²SCAN", "starting_structure": "a calculated one from the Alexandria database"}, "ground_state": {"method": "r²SCAN", "program": "dft", "energy_above_hull_meV_per_atom": 63, "magnetic_order": "ferromagnetic"}, "notes_on_the_results": {"notes": ["By Löwdin's projections in the DFT code, Pt2's d orbitals hold 8.91 electrons, and dxy + dx²−y² − (dxz + dyz)/2 − dz² is +0.05, with z along the axis of Vzz; Pt3's d orbitals hold 8.91 electrons, and dxy + dx²−y² − (dxz + dyz)/2 − dz² is −0.03, with z along the axis of Vzz; Pt4's d orbitals hold 9.00 electrons, and dxy + dx²−y² − (dxz + dyz)/2 − dz² is +0.04, with z along the axis of Vzz. These counts move charge from anions to cations, so they compare only between sites with like neighbours, and to about 0.03 electron. A positive imbalance makes Vzz more positive, but uneven p orbitals, which aren't counted, often outweigh it.", "The gradient at Pt1, Pt2, Pt3 and Pt4 is what is left of large parts that cancel.", "At W and Co, a coarser mesh of k-points may change the gradient by up to a quarter, or by 0.04 × 10²¹ V/m² where it is small.", "We haven't compared a gradient at W, Pt1, Pt2, Pt3 and Pt4 with measurement, so the known error doesn't cover it.", "Where the asymmetry is near 1, Vzz's sign and axis say little."]}, "run_times": {"this_property": ["r²SCAN single point with electric field gradients (11 atoms, 1,250 k-points, spin-polarised): 5.6 min on 16 vCPUs (Intel Xeon).", "r²SCAN single point with electric field gradients on a coarser k-mesh as a check (11 atoms, 600 k-points, spin-polarised): 3.0 min on 16 vCPUs (Intel Xeon).", "r²SCAN single point (11 atoms, 588 k-points, spin-polarised): 2.0 min on 16 vCPUs (Intel Xeon).", "Together these used 2.8 vCPU-hours."]}}